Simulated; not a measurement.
{"formula": "V4O3F9", "space_group": "P1", "property": "band gap", "method": {"name": "HSE06, without phonons or spin–orbit coupling", "program": "dft", "known_error": "In our tests on seven magnetic oxides of Ti or V, HSE06's gap was 0.9 to 2.2 eV wider than the measured one."}, "notes": ["The least direct gap is taken within one spin.", "Excitations within a partly filled d shell can absorb light far below this gap.", "Coordinates of k are in the reciprocal axes of the conventional cell.", "The remaining notes are on the crystal's structure and ground state.", "r²SCAN+U can choose the wrong magnetic order, or give one to a crystal that really has none."], "caution": "The crystal's structure or ground state is in some doubt; see the notes after the results.", "values": {"band_gap_eV": 2.59, "gap_type": "indirect", "valence_top_at": "zone-boundary point k = (0, 0.5, 0.5)", "conduction_bottom_at": "zone-boundary point k = (0, 0, 0.5)", "least_direct_gap_eV": 2.72, "least_direct_gap_at": "zone-boundary point k = (0.5, 0, 0)", "sizes_of_the_largest_moments_within_atomic_spheres_μB": {"V": 1.43, "O": 0.17}}, "structure": {"cell": {"a": 5.137, "b": 5.284, "c": 8.927, "alpha": 73.42, "beta": 89.51, "gamma": 61.31}, "sites": [["V", "1a", 0, 0, 0], ["V", "1a", 0.2362, 0.4783, 0.7511], ["V", "1a", 0.4998, 0.9803, 0.4892], ["V", "1a", 0.7612, 0.5252, 0.2491], ["O", "1a", 0.096, 0.2627, 0.834], ["O", "1a", 0.5383, 0.7654, 0.3791], ["O", "1a", 0.9044, 0.7379, 0.1642], ["F", "1a", 0.0297, 0.7693, 0.865], ["F", "1a", 0.0707, 0.253, 0.431], ["F", "1a", 0.4188, 0.7372, 0.0796], ["F", "1a", 0.4242, 0.7473, 0.6732], ["F", "1a", 0.4706, 0.2476, 0.6206], ["F", "1a", 0.5693, 0.2688, 0.3318], ["F", "1a", 0.583, 0.263, 0.919], ["F", "1a", 0.9269, 0.7613, 0.5723], ["F", "1a", 0.9717, 0.2263, 0.1383]], "relaxed_in": "r²SCAN+U (U = 1 eV on V)", "starting_structure": "a calculated one from the Alexandria database"}, "ground_state": {"method": "r²SCAN+U", "program": "dft", "energy_above_hull_meV_per_atom": 1, "band_gap_eV": 1.37, "magnetic_order": "ferromagnetic", "kind_of_order_is_decided_in_this_method": false}, "notes_on_the_results": {"notes": ["Both edges belong to the majority spin.", "The remaining notes are on the crystal's structure and ground state.", "The magnetic order is undecided, since the lowest states are too close to rank with confidence."]}, "run_times": {"this_property": ["HSE06 single point with band energies (16 atoms, 32 k-points, bands at 1 k-point, spin-polarised): 59 s on 16 vCPUs (AMD EPYC)."]}}